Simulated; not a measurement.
{"formula": "C16H2Br2F10N4", "space_group": "P-1", "property": "orbital make-up of the electronic states", "method": {"name": "r²SCAN+rVV10, with Löwdin's projections of the states", "program": "our DFT code", "known_error": "In our tests on 61 crystals, our DFT code and VASP agreed within 0.05 eV on a centre and 1 point on a share nine times in ten, but another choice of orbitals often changes a share by 10 to 60% of itself, and typically moves a centre by 0.1 eV, or by 0.3 for an early metal's d and 0.7 for a metal's p."}, "notes": ["Our DFT code projects the states on free atoms' orbitals, made orthogonal by Löwdin's method, and our own script averages over energy, so counts and shares are approximate.", "A shell's centre is the mean energy of the middle 80% of its filled states, over all its element's atoms, and its marks are the means around their 10% and 90% points. Its count includes its share of the bonds, so a formally empty shell has one too.", "Energies are from the valence-band top, and states are counted down to −12 eV. A shell may have gaps between its marks, so its centre is a mean and needn't be a level. Weight in a distant band can pull a mark far out, and the centre too.", "The shares of the highest filled and the lowest empty state are means over any states that are degenerate with them. Those within 0.3 eV can differ, since a flatter band nearby can outweigh that state.", "The rest of the states lies in shells that aren't named, such as most elements' outer s, or in no orbital, as between the atoms.", "These states are calculated without spin–orbit coupling, which would split Br 4p.", "The remaining notes are on the crystal's structure and ground state.", "In a crystal of molecules, the gap in r²SCAN+rVV10 was typically 35 to 45% narrower than by G₀W₀ in our tests."], "caution": "Some of these results are doubtful; see the notes after them.", "values": {"filled_shells": {"C 2p": {"electrons_per_atom": 2.2, "centre_eV": -5.76, "lower_mark_eV": -10.0, "upper_mark_eV": -1.5}, "H 1s": {"electrons_per_atom": 0.7, "centre_eV": -5.75, "lower_mark_eV": -9.8, "upper_mark_eV": -3.5}, "N 2p": {"electrons_per_atom": 3.5, "centre_eV": -3.48, "lower_mark_eV": -8.7, "upper_mark_eV": -0.5}, "Br 4p": {"electrons_per_atom": 4.9, "centre_eV": -1.86, "lower_mark_eV": -5.2, "upper_mark_eV": -0.4}, "F 2p": {"electrons_per_atom": 5.2, "centre_eV": -5.76, "lower_mark_eV": -9.5, "upper_mark_eV": -3.7}}, "shares_within_0.3_eV_of_the_valence_band_top_percent": {"Br 4p": 45, "C 2p": 36, "N 2p": 17, "the rest": 2}, "shares_within_0.3_eV_of_the_conduction_band_bottom_percent": {"C 2p": 55, "N 2p": 39, "Br 4p": 4, "the rest": 2}, "shares_of_the_highest_filled_state_percent": {"Br 4p": 50, "C 2p": 32, "N 2p": 17, "the rest": 1}, "shares_of_the_lowest_empty_state_percent": {"C 2p": 58, "N 2p": 39, "Br 4p": 1, "the rest": 2}}, "structure": {"cell": {"a": 4.827, "b": 8.523, "c": 10.096, "alpha": 90.64, "beta": 93.46, "gamma": 103.4}, "sites": [["C", "2i", 0.0198, 0.1966, 0.3119], ["C", "2i", 0.0793, 0.9731, 0.4527], ["C", "2i", 0.1329, 0.0576, 0.334], ["C", "2i", 0.138, 0.7528, 0.596], ["C", "2i", 0.1907, 0.8354, 0.4727], ["C", "2i", 0.3245, 0.6953, 0.0628], ["C", "2i", 0.374, 0.8747, 0.2716], ["C", "2i", 0.4702, 0.1872, 0.8372], ["H", "2i", 0.0603, 0.2584, 0.2196], ["N", "2i", 0.2844, 0.0068, 0.2424], ["N", "2i", 0.3398, 0.7859, 0.3797], ["Br", "2i", 0.293, 0.5741, 0.6291], ["F", "2i", 0.123, 0.7645, 0.0109], ["F", "2i", 0.1977, 0.562, 0.1243], ["F", "2i", 0.2814, 0.2688, 0.7842], ["F", "2i", 0.3253, 0.0646, 0.9063], ["F", "2i", 0.4679, 0.6539, 0.9648]], "relaxed_in": "r²SCAN+rVV10", "starting_structure": "a measured one from the Crystallography Open Database"}, "ground_state": {"method": "r²SCAN+rVV10", "program": "our DFT code", "energy_above_hull_meV_per_atom": 194, "magnetic_order": "none"}, "notes_on_the_results": {"notes": ["What a shell has below the lowest energy that is counted, as in the 2s bands of N, O and F, is left out, so its count can be short. That limit may run through a band here, so the marks and centres of C 2p may depend on it."]}, "run_times": {"this_property": ["Our DFT code, r²SCAN+rVV10 single point with density of states (34 atoms, 54 k-points, 504-point k-mesh for the density of states): 93 s on 16 vCPUs (Intel Xeon)."]}}